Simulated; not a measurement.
{"formula": "ScZr2InN", "space_group": "P4/mmm", "property": "relaxed structure and formation energy", "method": {"name": "r²SCAN", "program": "dft", "known_error": "On compounds other than oxides and halides in our tests, it missed measured formation enthalpies by 0.06 eV per atom and volumes by 1.6% on average. Its competing phases and elements may have used any of our builds. Put on one zero, their energies agreed within 0.13 meV per atom in nine of ten, but about one magnetic run in fifty ended in another state."}, "notes": ["A learned potential took the relaxation's first steps, and DFT finished it. No distortion of lower symmetry was looked for, except any that an order of spins or orbitals brings, so the crystal may be unstable against one.", "The hull is built from a list of measured and predicted phases of these elements, in the same method. Most of those were relaxed by a learned potential and then loosely by DFT, which in a few left the potential's cell as it was.", "In our tests the cohesive energies of 22 transition metals missed by 0.4 eV per atom on average, and a compound carries its elements' errors in proportion.", "The states at the Fermi level are averaged over about 0.1 eV.", "Our list of phases has no other structure of this formula, so none was compared."], "values": {"formation_energy_eV_per_atom": -1.067, "energy_above_hull_meV_per_atom": 63, "cohesive_energy_eV_per_atom": 5.59, "band_gap_eV": 0.0, "states_at_fermi_level_per_eV_per_atom": 0.59, "unenhanced_sommerfeld_coefficient_mJ_per_K2_per_mol_of_atoms": 1.38, "density_g_per_cm3": 6.55, "volume_Å3_per_atom": 18.06, "magnetic_order": "none", "dimensions_of_bonding": 3, "is_polar": false, "nearest_neighbours_Å": {"Sc–N": 2.23, "Zr–N": 2.25, "Zr–In": 3.17}, "neighbours": {"Sc": "2 N at 2.23 Å (180° apart), 8 Zr at 3.17 Å and 4 In at 3.18 Å", "Zr": "2 N at 2.25 Å (180° apart), 4 Sc at 3.17 Å, 4 In at 3.17 Å and 4 Zr at 3.18 Å", "In": "8 Zr at 3.17 Å and 4 Sc at 3.18 Å [cuboctahedron]", "N": "2 Sc at 2.23 Å and 4 Zr at 2.25 Å [NSc₂Zr₄ octahedron]"}, "lowest_mixture_of_other_formulas": [{"formula": "Zr3InN", "space_group": "Cmcm", "share_of_atoms": 0.667, "formation_energy_eV_per_atom": -1.06, "structure_is_by_analogy": true}, {"formula": "Sc3InN", "space_group": "Pm-3m", "share_of_atoms": 0.333, "formation_energy_eV_per_atom": -1.271, "structure_is_from": "the Materials Project"}], "energy_above_that_mixture_meV_per_atom": 63}, "structure": {"cell": {"a": 4.501, "c": 4.458}, "sites": [["Sc", "1a", 0, 0, 0], ["Zr", "2e", 0, 0.5, 0.5], ["In", "1c", 0.5, 0.5, 0], ["N", "1b", 0, 0, 0.5]], "relaxed_in": "r²SCAN", "before_relaxation": {"source": "a calculated one from the Alexandria database", "space_group": "P4/mmm", "cell": {"a": 4.528, "c": 4.473}, "sites": [["Sc", "1a", 0, 0, 0], ["Zr", "2e", 0, 0.5, 0.5], ["In", "1c", 0.5, 0.5, 0], ["N", "1b", 0, 0, 0.5]]}}, "notes_on_the_results": {"notes": ["The formation energy is relative to hcp Sc (ferromagnetic in r²SCAN, unlike the real metal; the moments lower that metal by about 40 meV per Sc atom), ω-Zr (lower in r²SCAN than its usual form), tetragonal In and N₂ molecules.", "No lower state came from starting with parallel or opposed spins."]}, "run_times": {"relaxation_and_ground_state": ["The learned potential PET-MAD, first guess at the structure, which DFT may not use (5 atoms): 16 s on 4 vCPUs (AMD EPYC).", "r²SCAN single point, 13 runs: from 6 s (5 atoms, 392 k-points, light settings) to 28 s (10 atoms, 180 k-points, spin-polarised, light settings) on 4 vCPUs (AMD EPYC), summing to 3.1 min.", "r²SCAN relaxation (5 atoms, 384 k-points, 4 steps): 11 s on 4 vCPUs (AMD EPYC).", "r²SCAN single point with band energies (5 atoms, 432 k-points, bands at 224 k-points): 18 s on 4 vCPUs (AMD EPYC).", "Together these used 15 vCPU-minutes."]}}